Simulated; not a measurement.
{"formula": "EuAgP", "space_group": "P6_3/mmc", "property": "surface energy and work function", "of": {"face": "(0 0 0 1)", "termination": "half a plane of Eu, with AgP at 2.00 Å beneath it as cut"}, "method": {"name": "r²SCAN on a slab", "program": "dft", "known_error": "In our r²SCAN tests on four faces of Fe and Ni, work functions were 0.25 to 1.0 eV too low, and Fe's mean surface energy matched measurement; other magnets' are untested."}, "notes": ["The slab was started in the crystal's magnetic order, and no other was tried at the face.", "The surface stress is rough: in our test on one face of a metal, it went from 0.8 to 1.9 N/m with the mesh and the thickness.", "The moments are sizes, for each element's outermost atoms, however deep those lie. Each is within a sphere whose radius is about 0.4 of its atom's shortest bond, so a change in that bond at the face changes the value by that alone.", "The cut leaves half of one plane on each side, and a face that ends in a whole plane can have very different values.", "The cut breaks 18.1 Eu–Ag (3.22 Å) and 18.1 Eu–P (3.22 Å) bonds per nm², for the two new faces together.", "The slab is bare and stoichiometric. A learned potential (PET-OMat) chose its cut and starting positions, from which r²SCAN relaxed it. A reconstruction may have been missed, and no other thickness was tried.", "The remaining notes are on the crystal's structure and ground state.", "r²SCAN can make the volume of a compound of divalent Eu 5% too small.", "r²SCAN can choose the wrong magnetic order in a metal."], "caution": "The crystal's structure or ground state is in some doubt; see the notes after the results.", "structure": {"cell": {"a": 4.375, "c": 8.009}, "sites": [["Eu", "2a", 0, 0, 0], ["Ag", "2c", "1/3", "2/3", 0.25], ["P", "2d", "1/3", "2/3", 0.75]], "relaxed_in": "r²SCAN", "starting_structure": "a measured one from the Crystallography Open Database", "slab": {"atoms": 24, "thickness_A": 16.0, "surface_cell": {"a": 4.38, "b": 7.58, "gamma": 90.0}}}, "values": {"surface_energy_J_per_m2": 0.96, "work_function_eV": 2.43, "tensile_surface_stress_averaged_over_directions_N_per_m": 0.3, "outer_atoms_move_out_from_slab_middle_A": {"Eu": -0.31}, "moment_within_spheres_of_topmost_atoms_μB": {"Eu": 6.91}, "their_moment_within_spheres_in_the_crystal_μB": {"Eu": 6.86}}, "ground_state": {"method": "r²SCAN", "program": "dft", "energy_above_hull_meV_per_atom": 0, "magnetic_order": "ferromagnetic"}, "notes_on_the_results": {"notes": ["The remaining notes are on the crystal's structure and ground state.", "r²SCAN puts europium's filled 4f states too high, which often closes a gap, and then makes its magnetic order unreliable. In that functional the crystal's electrons nearly fill whole bands, so the real one may well be a semiconductor."]}, "run_times": {"this_property": ["The learned potential PET-OMat, first guess at the structure, which DFT may not use (6 atoms): 8 s on 4 vCPUs (AMD EPYC).", "The learned potential PET-OMat, screening and relaxations of candidate slabs, 3 runs (at most 96 atoms): from 27 s (1 face) to 4.9 min (13 faces) on 16 vCPUs (AMD EPYC), summing to 6.2 min.", "r²SCAN relaxation in a fixed cell, 3 runs (spin-polarised, cell with vacuum): from 82 s (24 atoms, 45 k-points, 5 steps) to 2.3 min (36 atoms, 25 k-points, 4 steps) on 16 vCPUs (AMD EPYC), summing to 5.3 min.", "r²SCAN single point, 5 runs (spin-polarised): from 55 s (12 atoms, 936 k-points) to 2.5 min (36 atoms, 49 k-points, cell with vacuum) on 16 vCPUs (AMD EPYC), summing to 7.3 min.", "r²SCAN single point (6 atoms, 1,560 k-points, spin-polarised): 2.8 min on 4 vCPUs (AMD EPYC).", "Together these used 5.2 vCPU-hours.", "These runs were for 3 cuts of its faces together."]}}